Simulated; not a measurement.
{"formula": "NdOs2Si2", "space_group": "I4/mmm", "property": "Bader charges", "method": {"name": "r²SCAN, with Bader's analysis of the density", "program": "our DFT code", "known_error": "In our tests on ten compounds of lanthanides with 4f in the core, our DFT code's charge on the lanthanide was 0.03 to 0.08 e higher than VASP's, and no other element's differed by more."}, "notes": ["A Bader charge is not an oxidation state: in a salt it's usually smaller, and in an alloy it also counts how the atoms share the space.", "Our own script averages the atoms' charges, and gives any maximum of the density on a bond between two like atoms of a non-metal or metalloid to those atoms.", "Electrons between the atoms, as in an electride, count as an atom's unless the density has a maximum there.", "The values leave out spin–orbit coupling.", "The remaining notes are on the crystal's structure and ground state.", "Nd is calculated as trivalent, with its 4f electrons held in the core, so their moment and levels are left out. Its PAW file is pslibrary's, regenerated with an added f projector that was set by agreement with VASP.", "The ground state's values with spin–orbit coupling are our DFT code's without it, plus the changes that VASP finds in r²SCAN, since our DFT code can't add it with our PAW files that hold 4f electrons in the core."], "values": {"mean_charges_e": {"Nd": 1.65, "Os": -1.46, "Si": 0.63}, "mean_basin_volumes_Å3": {"Nd": 18.1, "Os": 21.6, "Si": 12.8}}, "structure": {"cell": {"a": 4.201, "c": 9.852}, "sites": [["Nd", "2a", 0, 0, 0], ["Os", "4d", 0, 0.5, 0.25], ["Si", "4e", 0, 0, 0.3658]], "relaxed_in": "r²SCAN", "starting_structure": "a calculated one from the Materials Project"}, "ground_state": {"method": "r²SCAN", "program": "our DFT code", "energy_above_hull_meV_per_atom": 0, "magnetic_order_without_4f_moments": "none"}, "run_times": {"this_property": ["Our DFT code, r²SCAN single point with Bader charges (5 atoms, 1,125 k-points): 31 s on 4 vCPUs (AMD EPYC)."]}}